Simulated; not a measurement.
{"title": "First ligand exchange, on amorphous Al₂O₃ with 7.2 OH per nm²: WF₆ binds at O–H and loses F as HF", "sort": "first ligand exchange", "process": "Steps of this sort occur in a precursor's half-cycle of atomic layer deposition. These molecules and this surface are one of many combinations that were calculated for comparison, and need not be a working process.", "equation": "O–H* + WF₆ → O–WF₅* + HF", "notation": "A star marks what is bound to the surface.", "surface": "amorphous Al₂O₃ with 7.2 OH per nm²", "molecules": ["WF₆, tungsten hexafluoride", "HF, hydrogen fluoride"], "series": [{"series": "on several surfaces: WF₆ binds at X–H and loses F as HF", "what_changes": "the surface", "here": "amorphous Al₂O₃ with 7.2 OH per nm²"}], "method": {"slab": "The slab was cut from a glass that the learned potential PET-MAD-S 1.6 quenched from the melt, and that r²SCAN+rVV10 relaxed to zero stress. Its lower part is held, and carries three split water molecules. That potential placed the water, and annealed the slab, and r²SCAN+rVV10 then chose among several forms. This is one patch of 1.1 nm² of one glass, whose sites differ from each other and from other patches'. For this record DFT relaxed all but the 52 held atoms of the slab's 111 (Al₃₆H₁₄O₆₁), in a periodic cell of 10.36 by 10.70 Å at 90° (1.11 nm²) that is 27.5 Å high.", "dft": "Plane-wave PAW DFT in our DFT code, with a cutoff of 570 eV (around which the plane waves fade out), the Γ point alone, Gaussian smearing of 0.01 eV and a dipole correction. Each gas is one molecule in a box, at the same cutoff. Structures were converged on r²SCAN+rVV10's own forces, to 0.03 eV/Å unless a doubt says otherwise, by our optimiser, in which a learned potential only chooses the next point. Each energy is then a single point with a search for lower electronic states, magnetic ones included. The values in HSE06-D3(BJ), rev-vdW-DF2, RPBE and ωB97M-V are such single points on r²SCAN+rVV10's structures, and not those methods' own minima or saddles. RPBE has no dispersion term, so can put a state that dispersion binds, as it does a large adsorbed molecule, far too high.", "search": "Paths were searched with the potential PET-MAD (PET-MAD-S 1.6, learned from r²SCAN without spin), with D3(BJ) added. From 32 choices of reacting atoms it relaxed 276 poses with the bonds half made, tried to climb from 33 of them to saddles, and drove the bonds from 20 other starts, and found 33 paths, repeats included. The choices were of these sorts: at an OH bonded to one Al, with that group's own hydrogen; at an OH bonded to two Al, with that group's own hydrogen; at an OH bonded to two Al, with the proton of a neighbour, an OH bonded to one Al; at an OH bonded to two Al, with the proton of a neighbour, an OH bonded to two Al; at an OH bonded to one Al, with the proton of a neighbour, an OH bonded to two Al; at an OH bonded to two Al, with that group's own hydrogen, from a start that also touches an O atom bonded to three Al; at an OH bonded to two Al, with that group's own hydrogen, from a start that also touches an OH bonded to one Al; at an OH bonded to one Al, with that group's own hydrogen, from a start that also touches an OH bonded to two Al. A second learned potential made 189 further searches for saddles and relaxed 200 poses of the adsorbed gas. 5 of the lowest paths were then tried in DFT. The record gives one that runs downhill from the gas if there is one, and otherwise the lowest, preferring those without side reactions. Each saddle has a negative curvature in DFT, and was followed down on both sides. A lower path, or another reaction altogether, may exist. Any barrier between the gas and the path's start wasn't searched for in DFT.", "zero_point_terms": "They are harmonic, from the vibrations of 17 atoms at and around the reacting bonds, with all the others held. Each is for r²SCAN+rVV10's own states, and needn't suit a method whose value is between others.", "warnings": "The optimiser's points go through the program's interface for dynamics, which can warn of a trajectory's energy whenever the search jumps to an unrelated structure. A real change of electronic state at a given structure shows against its single point, and is then listed as a doubt."}, "known_errors": ["This sort of step missed our check against measurements. Against 4 measured apparent activation energies, of silanes with silica's OH and of water with Al–CH₃, with zero-point terms added, r²SCAN+rVV10 was off by 0.27 eV on average (31% of their mean size), and too low in 2. On the same structures the error was 0.26 eV (30%) in HSE06-D3(BJ), 0.28 eV (33%) in rev-vdW-DF2, 0.48 eV (56%) in RPBE. Of 5 differences over 0.3 eV between those cases, r²SCAN+rVV10 had the right sign in 3, and was off by 0.45 eV (55%) on average. One reference was measured in supercritical CO₂, and one is our slope through two measured rates. No barrier of a metal precursor, or on a nitride, was checked. As a rough test of energies, one molecule's ligand exchanges in r²SCAN+rVV10 released this share of a whole cycle's measured heat, which includes the film's condensation: 72% for Al₂O₃.", "In 97 random steps of this kind, searched with one potential, a second search with twice the tries found a path more than 0.1 eV lower, or one with no barrier, in 16, where barriers averaged 0.9 eV. Three slower ones hadn't ended, and neither search can find a mechanism that wasn't among its routes.", "On our structures, mostly of non-metals, VASP's single points repeated 133 of r²SCAN+rVV10's barriers to 0.008 eV on average (1% of their mean size), and 159 reaction energies to 0.012 eV (1%). A finer k-mesh moved such values by under 0.01 eV on average (under 1%), and by 0.17 eV at most.", "Energies are electronic ones, extrapolated to no smearing, with no zero-point, thermal or entropy terms and no spin–orbit coupling. They hold for this slab and coverage, and the slab's size wasn't varied for this case."], "doubts": ["Some of these results are doubtful; see the notes after them."], "reacting_bonds": {"site_and_mechanism": "at an OH bonded to one Al, with the proton of a neighbour, an OH bonded to two Al", "bonds_to_form": ["H101–F113", "W112–O103"], "bonds_to_break": ["O100–H101"], "bonds_free_to_break_or_stay": ["W112–F113"]}, "outcome": "One saddle was found on the path. The path's largest rise is from the path's end to the products apart.", "values": [{"quantity": "barrier", "definition": "The energy of the saddle less that of the adsorbed complex. The path itself starts 0.20 eV above the latter, and no barrier between those two was calculated.", "eV": {"r²SCAN+rVV10": 0.38, "HSE06-D3(BJ)": 0.15, "rev-vdW-DF2": 0.29, "RPBE": 0.08, "ωB97M-V": 0.41}, "agreement": "The slab's 4 methods with dispersion span 0.26 eV, or 68% of r²SCAN+rVV10's value.", "zero_point_term_to_add_eV": {"r²SCAN+rVV10": 0.0}}, {"quantity": "saddle's energy from the gas", "definition": "The energy of the saddle less that of the reactants apart. It's negative where the saddle lies below the gas's level.", "eV": {"r²SCAN+rVV10": -1.04, "HSE06-D3(BJ)": -1.19, "rev-vdW-DF2": -0.71, "RPBE": 0.24, "ωB97M-V": -1.01}, "agreement": "The slab's 4 methods with dispersion agree on the sign, and span 0.48 eV, or 46% of r²SCAN+rVV10's value. RPBE, without dispersion, has the opposite sign to r²SCAN+rVV10.", "zero_point_term_to_add_eV": {"r²SCAN+rVV10": 0.09}}, {"quantity": "reverse barrier", "definition": "The energy of the saddle less that of the path's end.", "eV": {"r²SCAN+rVV10": 0.42, "HSE06-D3(BJ)": 0.47, "rev-vdW-DF2": 0.5, "RPBE": 0.64, "ωB97M-V": 0.44}, "agreement": "The slab's 4 methods with dispersion span 0.08 eV, or 19% of r²SCAN+rVV10's value.", "zero_point_term_to_add_eV": {"r²SCAN+rVV10": 0.0}}, {"quantity": "largest rise", "definition": "Each method's own largest rise from one state to a later one, between the reactants and the products, among the states that it calculated. In r²SCAN+rVV10 it's from the path's end to the products apart.", "eV": {"r²SCAN+rVV10": 0.64, "HSE06-D3(BJ)": 0.56, "rev-vdW-DF2": 0.57, "RPBE": 0.26, "ωB97M-V": 0.53}, "agreement": "The slab's 4 methods with dispersion span 0.11 eV, or 17% of r²SCAN+rVV10's value.", "zero_point_term_to_add_eV": {"r²SCAN+rVV10": -0.08}}, {"quantity": "adsorption energy", "definition": "The energy of the adsorbed complex less that of the reactants apart. It's negative where the gas binds. The value includes a change of the surface's own, in which O79–H108 parted. Only places near the reacting sites were searched.", "eV": {"r²SCAN+rVV10": -1.42, "HSE06-D3(BJ)": -1.34, "rev-vdW-DF2": -1.0, "RPBE": 0.16, "ωB97M-V": -1.42}, "agreement": "The slab's 4 methods with dispersion agree on the sign, and span 0.42 eV, or 30% of r²SCAN+rVV10's value. RPBE, without dispersion, has the opposite sign to r²SCAN+rVV10.", "zero_point_term_to_add_eV": {"r²SCAN+rVV10": 0.09}}, {"quantity": "reaction energy", "definition": "The energy of the products apart less that of the reactants apart. It's negative where the step releases energy. The surface after was relaxed from this path's end, and may not be in its lowest form.", "eV": {"r²SCAN+rVV10": -0.83, "HSE06-D3(BJ)": -1.11, "rev-vdW-DF2": -0.64, "RPBE": -0.14, "ωB97M-V": -0.93}, "agreement": "The slab's 4 methods with dispersion agree on the sign, and span 0.47 eV, or 57% of r²SCAN+rVV10's value. RPBE, without dispersion, has the same sign as r²SCAN+rVV10.", "zero_point_term_to_add_eV": {"r²SCAN+rVV10": 0.01}}, {"quantity": "reaction energy to the lowest product found", "definition": "The same equation's energy, to the lowest product found, which DFT relaxed from a like state that this or another case had reached on the same face. This case's series take this value. In it O106 is bonded to W112 and Al75; W112 is bonded to O106, F118, F117, F116, F114 and F115.", "eV": {"r²SCAN+rVV10": -1.24, "HSE06-D3(BJ)": -1.45, "rev-vdW-DF2": -1.05, "RPBE": -0.37, "ωB97M-V": -1.34}, "agreement": "The slab's 4 methods with dispersion agree on the sign, and span 0.40 eV, or 32% of r²SCAN+rVV10's value. RPBE, without dispersion, has the same sign as r²SCAN+rVV10."}, {"quantity": "reaction energy before anything leaves", "definition": "The energy of the path's end less that of the reactants apart.", "eV": {"r²SCAN+rVV10": -1.46, "HSE06-D3(BJ)": -1.66, "rev-vdW-DF2": -1.21, "RPBE": -0.4, "ωB97M-V": -1.46}, "agreement": "The slab's 4 methods with dispersion agree on the sign, and span 0.45 eV, or 31% of r²SCAN+rVV10's value. RPBE, without dispersion, has the same sign as r²SCAN+rVV10.", "zero_point_term_to_add_eV": {"r²SCAN+rVV10": 0.09}}, {"quantity": "desorption energy of what leaves", "definition": "The energy of the products apart less that of the path's end. It includes the surface's relaxation afterwards, and no barrier to it was searched for.", "eV": {"r²SCAN+rVV10": 0.64, "HSE06-D3(BJ)": 0.56, "rev-vdW-DF2": 0.57, "RPBE": 0.26, "ωB97M-V": 0.53}, "agreement": "The slab's 4 methods with dispersion agree on the sign, and span 0.11 eV, or 17% of r²SCAN+rVV10's value. RPBE, without dispersion, has the same sign as r²SCAN+rVV10.", "zero_point_term_to_add_eV": {"r²SCAN+rVV10": -0.08}}], "rate_constants": {"about": "log₁₀ of rates in s⁻¹ over one saddle at one site, by harmonic transition-state theory. Each takes its method's energies, and r²SCAN+rVV10's quantum vibrations of the atoms that the zero-point terms cover, with those under 50 cm⁻¹ raised to that. The spread is that of the methods with dispersion. It isn't the whole error, since tunnelling, other paths, anharmonic motion and the other atoms' entropy are left out. None is given where a barrier is too low for the theory, or from a molecule that the method binds by under 3kT. They haven't been checked against measurements, and aren't rates of growth or etching.", "tables": [{"of": "From the gas over the saddle. It's for a free site and an ideal gas at 1 Torr, and holds while adsorbed molecules mostly desorb again. None is given where they would mostly fill the site. The products lie above this saddle, so the whole step can be far slower.", "rates": [{"celsius": 400, "log10_per_second": {"r²SCAN+rVV10": null, "HSE06-D3(BJ)": null, "rev-vdW-DF2": 4.3, "RPBE": -2.9, "ωB97M-V": null}}]}, {"of": "From the adsorbed complex over the saddle. The molecule can desorb instead, so this doesn't rank gases by how readily they react. The products lie above this saddle, so the whole step can be far slower.", "rates": [{"celsius": 100, "log10_per_second": {"r²SCAN+rVV10": 7.3, "HSE06-D3(BJ)": 10.4, "rev-vdW-DF2": 8.5, "RPBE": null, "ωB97M-V": 6.9}, "spread_in_decades": 3.5}, {"celsius": 200, "log10_per_second": {"r²SCAN+rVV10": 8.4, "HSE06-D3(BJ)": 10.8, "rev-vdW-DF2": 9.3, "RPBE": null, "ωB97M-V": 8.1}, "spread_in_decades": 2.7}, {"celsius": 300, "log10_per_second": {"r²SCAN+rVV10": 9.1, "HSE06-D3(BJ)": 11.0, "rev-vdW-DF2": 9.8, "RPBE": null, "ωB97M-V": 8.8}, "spread_in_decades": 2.2}, {"celsius": 400, "log10_per_second": {"r²SCAN+rVV10": 9.5, "HSE06-D3(BJ)": 11.2, "rev-vdW-DF2": 10.2, "RPBE": null, "ωB97M-V": 9.3}, "spread_in_decades": 1.9}]}, {"of": "Backwards from the path's end over the saddle. The molecule can desorb instead, so this doesn't rank gases by how readily they react.", "rates": [{"celsius": 100, "log10_per_second": {"r²SCAN+rVV10": 6.3, "HSE06-D3(BJ)": 5.6, "rev-vdW-DF2": 5.3, "RPBE": 3.3, "ωB97M-V": 6.0}, "spread_in_decades": 1.0}, {"celsius": 200, "log10_per_second": {"r²SCAN+rVV10": 7.4, "HSE06-D3(BJ)": 6.9, "rev-vdW-DF2": 6.7, "RPBE": 5.1, "ωB97M-V": 7.2}, "spread_in_decades": 0.7}, {"celsius": 300, "log10_per_second": {"r²SCAN+rVV10": 8.2, "HSE06-D3(BJ)": 7.8, "rev-vdW-DF2": 7.6, "RPBE": 6.3, "ωB97M-V": 8.0}, "spread_in_decades": 0.6}, {"celsius": 400, "log10_per_second": {"r²SCAN+rVV10": 8.7, "HSE06-D3(BJ)": 8.4, "rev-vdW-DF2": 8.2, "RPBE": 7.1, "ωB97M-V": 8.6}, "spread_in_decades": 0.5}]}]}, "notes": ["Where two minima follow each other on the path, the saddle between them wasn't located. They can differ in conformation or in bonding.", "HSE06-D3(BJ)'s values are less sure, since the program warned of the saddle (dispersion reference change)."], "states": {"about": "All of these are r²SCAN+rVV10's, unless a key names another method. An atom's number is its place in the cell, and a bonded neighbour is any atom within about 1.3 times the sum of the covalent radii, which at a saddle can be a mere contact. Energies count from the surface before the step, with any arriving gas far away. An imaginary wavenumber is from DFT's curvature along a direction that the optimiser's model gave, so its size is a lower limit. Stiff vibrations are the harmonic ones above 1300 cm⁻¹, of the atoms around the reacting bonds alone. A slab's gap and edges are those of the whole thin slab at its k-points, surface states and underside included, so they aren't the material's own. Where a molecule has no bound empty level, its LUMO is a state of its box. The dipole is the whole cell's, and is positive where its positive end is on top.", "in_order": [{"state": "the surface before the step", "is": "a minimum", "lengths_Å": {"O100–H101": 0.96}, "stiff_vibrations_per_cm": [1418, 2183, 3881, 3900], "bonded_neighbours_Å": {"O100": "H101 0.96, Al84 1.83, Al75 1.90", "H101": "O100 0.96", "O103": "H104 0.96, Al84 1.74"}, "bader_charges_e": {"O100": -1.49, "H101": 0.61, "O103": -1.43}, "gap_eV": {"r²SCAN+rVV10": 4.59, "HSE06-D3(BJ)": 5.68}, "band_edges_from_the_vacuum_eV": {"r²SCAN+rVV10": {"highest_filled": -6.72, "lowest_empty": -2.14}, "HSE06-D3(BJ)": {"highest_filled": -7.6, "lowest_empty": -1.92}}, "dipole_e_Å": -0.24}, {"state": "the arriving gas", "is": "a molecule of WF₆", "lengths_Å": {"W112–F113": 1.84}, "bonded_neighbours_Å": {"W112": "F118 1.84, F117 1.84, F116 1.84, F113 1.84, F114 1.84, F115 1.84", "F113": "W112 1.84"}, "bader_charges_e": {"W112": 3.51, "F113": -0.58}, "homo_lumo_gap_eV": {"r²SCAN+rVV10": 5.94, "HSE06-D3(BJ)": 7.39}}, {"state": "the adsorbed complex", "is": "a minimum off the path, the lowest that was found with the gas whole, which may lie at another site", "energy_eV": -1.42, "lengths_Å": {"W112–F113": 1.89, "W112–O106": 2.13, "F118–Al63": 2.49}, "stiff_vibrations_per_cm": [1314, 2946, 3855, 3878], "bonded_neighbours_Å": {"Al63": "O66 1.79, O79 1.79, O48 1.84, O77 1.87, O52 1.97", "O106": "H107 0.96, Al75 1.84, W112 2.13", "W112": "F115 1.85, F117 1.85, F116 1.87, F114 1.88, F113 1.89, F118 1.91, O106 2.13", "F113": "W112 1.89", "F118": "W112 1.91"}, "bader_charges_e": {"Al63": 2.6, "O106": -1.31, "W112": 3.47, "F113": -0.63, "F118": -0.67, "sum over the atoms from the gas": -0.25}, "gap_eV": {"r²SCAN+rVV10": 2.35, "HSE06-D3(BJ)": 3.58}, "dipole_e_Å": -0.51, "other_bonds_since_the_reactants": "O69–H108 and O106–W112 formed, and O79–H108 parted"}, {"state": "the path's start", "is": "a minimum", "energy_eV": -1.22, "lengths_Å": {"H101–F113": 1.49, "W112–O103": 1.81, "O100–H101": 1.01, "W112–F113": 2.03}, "other_bonds_since_the_reactants": "O53–Al80, Al62–O100, O69–H108, O70–Al84 and H104–O106 formed, and O53–Al62, O70–Al88, O74–Al83, O79–H108, Al84–O100 and O103–H104 parted"}, {"state": "the saddle", "is": "a saddle", "energy_eV": -1.04, "lengths_Å": {"H101–F113": 0.98, "W112–O103": 1.77, "O100–H101": 1.5, "W112–F113": 2.75}, "angles_deg": {"O100–H101–F113": 168, "W112–F113–H101": 102, "F113–W112–O103": 74}, "imaginary_wavenumber_per_cm": 51, "stiff_vibrations_per_cm": [1413, 2813, 3116, 3604], "bonded_neighbours_Å": {"O100": "Al62 1.80, Al75 1.87, Al84 1.98", "H101": "F113 0.98", "O103": "W112 1.77, Al84 1.83", "W112": "O103 1.77, F114 1.86, F115 1.86, F116 1.86, F117 1.90, F118 1.95", "F113": "H101 0.98"}, "bader_charges_e": {"O100": -1.68, "H101": 0.72, "O103": -1.16, "W112": 3.39, "F113": -0.77}, "gap_eV": {"r²SCAN+rVV10": 2.96, "HSE06-D3(BJ)": 4.14}, "dipole_e_Å": -0.61, "other_bonds_since_the_reactants": "O53–Al65, O53–Al80, Al62–O100, O69–H108, O70–Al84 and H104–O106 formed, and O53–Al62, O70–Al88, O74–Al83, O79–H108 and O103–H104 parted"}, {"state": "intermediate 1", "is": "a minimum", "energy_eV": -1.41, "lengths_Å": {"H101–F113": 0.96, "W112–O103": 1.76, "O100–H101": 1.6, "W112–F113": 4.06}, "other_bonds_since_the_reactants": "O53–Al80, Al62–O100, O69–H108, O70–Al84 and H104–O106 formed, and O53–Al62, O70–Al88, O74–Al83, O79–H108 and O103–H104 parted"}, {"state": "the path's end", "is": "a minimum", "energy_eV": -1.46, "lengths_Å": {"H101–F113": 0.98, "W112–O103": 1.77, "O100–H101": 1.51, "W112–F113": 4.04}, "stiff_vibrations_per_cm": [2816, 3499, 3672], "bonded_neighbours_Å": {"O100": "Al62 1.81, Al75 1.88, Al84 1.96", "H101": "F113 0.98", "O103": "W112 1.77, Al84 1.84", "W112": "O103 1.77, F115 1.83, F117 1.85, F116 1.87, F118 1.90, F114 1.90", "F113": "H101 0.98"}, "bader_charges_e": {"O100": -1.68, "H101": 0.72, "O103": -1.16, "W112": 3.42, "F113": -0.77}, "gap_eV": {"r²SCAN+rVV10": 2.24, "HSE06-D3(BJ)": 3.41}, "dipole_e_Å": -0.64, "other_bonds_since_the_reactants": "O53–Al80, Al62–O100, O69–H108, O70–Al84 and H104–O106 formed, and O53–Al62, O70–Al88, O74–Al83, O79–H108 and O103–H104 parted"}, {"state": "the surface after the step", "is": "a minimum", "lengths_Å": {"W112–O103": 1.76}, "stiff_vibrations_per_cm": [1370, 3347, 3616], "bonded_neighbours_Å": {"O100": "Al62 1.78, Al75 1.83, Al84 1.89", "O103": "W112 1.76, Al84 1.86", "W112": "O103 1.76, F115 1.84, F117 1.85, F116 1.88, F114 1.90, F118 1.91"}, "bader_charges_e": {"O100": -1.72, "O103": -1.12, "W112": 3.4}, "gap_eV": {"r²SCAN+rVV10": 1.96, "HSE06-D3(BJ)": 3.12}, "band_edges_from_the_vacuum_eV": {"r²SCAN+rVV10": {"highest_filled": -6.84, "lowest_empty": -4.88}, "HSE06-D3(BJ)": {"highest_filled": -7.68, "lowest_empty": -4.56}}, "dipole_e_Å": -0.31, "other_bonds_since_the_reactants": "O53–Al80, Al62–O100, O69–H108, O70–Al84 and H104–O106 formed, and O53–Al62, O70–Al88, O74–Al83, O79–H108 and O103–H104 parted"}, {"state": "the leaving gas", "is": "a molecule of HF", "lengths_Å": {"H101–F113": 0.92}, "stiff_vibrations_per_cm": [4093], "bonded_neighbours_Å": {"H101": "F113 0.92", "F113": "H101 0.92"}, "bader_charges_e": {"H101": 0.72, "F113": -0.72}, "homo_lumo_gap_eV": {"r²SCAN+rVV10": 9.73, "HSE06-D3(BJ)": 10.74}}]}, "structures": {"about": "Positions in Å of the reacting groups and the atoms that hold them, with the vacuum along +z. The slab is periodic in its plane, so two bonded atoms may be printed a cell apart. The minima and saddles are r²SCAN+rVV10's.", "the path's start": "Al62 6.56 2.89 14.55; Al75 9.18 2.42 15.56; Al84 8.17 -0.32 15.08; O100 7.39 1.80 15.75; H101 6.96 1.43 16.58; O103 8.31 -0.95 16.70; W112 7.50 -1.06 18.32; F113 6.38 0.45 17.55; F114 8.89 -1.45 19.49; F115 5.85 -1.83 17.81; F116 6.56 -0.57 19.85; F117 7.82 -2.95 18.14; F118 8.48 0.69 18.64", "the saddle": "Al62 6.62 2.84 14.52; Al75 9.17 2.36 15.54; Al84 8.07 -0.15 15.03; O100 7.45 1.64 15.58; H101 6.61 1.21 16.75; O103 8.21 -0.91 16.69; W112 7.76 -1.18 18.37; F113 6.05 0.75 17.42; F114 9.39 -1.46 19.21; F115 6.06 -1.77 17.91; F116 6.91 -0.81 19.98; F117 8.02 -3.06 18.26; F118 8.33 0.66 18.64", "the path's end": "Al62 6.64 2.85 14.53; Al75 9.21 2.38 15.56; Al84 8.09 -0.14 15.13; O100 7.48 1.66 15.61; H101 7.14 1.95 17.05; O103 8.24 -0.86 16.81; W112 8.71 -1.43 18.43; F113 7.16 2.28 17.98; F114 10.22 -2.36 17.74; F115 7.32 -0.60 19.30; F116 9.36 -1.94 20.11; F117 7.79 -3.03 18.32; F118 9.85 0.08 18.65"}, "notes_on_the_results": {"doubts": ["In the lowest product a proton has also moved between the face's own O atoms. The equation doesn't show that, and its energy includes it.", "By the adsorbed complex, O79–H108 parted too. The equation doesn't show that, and the energies include it.", "By the path's start, O53–Al80 and O69–H108 formed, and O103–H104 parted too. The equation doesn't show that, and the energies include it.", "By the saddle, O53–Al65 formed too. The equation doesn't show that, and the energies include it."]}, "run_times": ["search for the step's paths with the learned potential PET-MAD and D3(BJ) (118 atoms): 11,450 s on 16 vCPUs (AMD EPYC).", "first guesses at the step's saddles with the learned potential PET-MAD and D3(BJ) (118 atoms): 557 s on 16 vCPUs (AMD EPYC).", "searches for saddles and their ends with a learned potential, and not DFT, 3 runs (118 atoms): 42 to 608 s each on one shared H100.", "turning groups about their bonds, with no energies: 2 s on 4 vCPUs (AMD EPYC).", "relaxations with a learned potential, and not DFT, 2 runs (116 to 118 atoms): 40 to 58 s each on one shared H100.", "checks of the proposed structures with the learned potential PET-MAD and D3(BJ), 2 runs (118 atoms): 67 to 1,142 s each on 8 vCPUs (AMD EPYC, Intel Xeon).", "r²SCAN+rVV10 relaxation in our DFT code, with the learned potential PET-MAD choosing the steps, 12 runs (111 to 118 atoms): 52 to 282 s each on 16 vCPUs (AMD EPYC, AMD EPYC 9755, Intel Xeon).", "r²SCAN+rVV10 single point in our DFT code, with a search for lower electronic states, 16 runs (111 to 118 atoms): 41 to 240 s each on 16 vCPUs (AMD EPYC, AMD EPYC 9755, Intel Xeon).", "r²SCAN+rVV10 relaxation of a molecule in our DFT code, with the learned potential PET-MAD choosing the steps, 2 runs (2 to 7 atoms): 19 to 29 s each on 8 vCPUs (AMD EPYC, Intel Xeon).", "r²SCAN+rVV10 single point of a molecule in our DFT code, with a search for lower electronic states, 2 runs (2 to 7 atoms): 30 to 31 s each on 8 vCPUs (AMD EPYC, Intel Xeon).", "r²SCAN+rVV10 search for saddles and their ends in our DFT code, with the learned potential PET-MAD choosing the steps (118 atoms): 1,568 s on 16 vCPUs (AMD EPYC).", "search for the lowest product with the learned potential PET-MAD and D3(BJ) (118 atoms): 985 s on 16 vCPUs (AMD EPYC).", "relaxations with the learned potential PET-MAD and D3(BJ) (116 atoms): 125 s on 16 vCPUs (Intel Xeon).", "rev-vdW-DF2 single point in our DFT code, with a search for lower electronic states, 2 runs (111 to 116 atoms): 51 to 80 s each on 16 vCPUs (AMD EPYC 9755, Intel Xeon).", "RPBE single point in our DFT code, with a search for lower electronic states, 2 runs (111 to 116 atoms): 43 to 72 s each on 16 vCPUs (AMD EPYC 9755, Intel Xeon).", "HSE06-D3(BJ) single point in our DFT code, with a search for lower electronic states, 2 runs (111 to 116 atoms): 15 to 16 s each on one H100.", "ωB97M-V single point in our DFT code, with a search for lower electronic states, 2 runs (111 to 116 atoms): 22 to 26 s each on one H100.", "rev-vdW-DF2 single point of a molecule in our DFT code, with a search for lower electronic states, 2 runs (2 to 7 atoms): 11 to 14 s each on 8 vCPUs (AMD EPYC, AMD EPYC 9755).", "RPBE single point of a molecule in our DFT code, with a search for lower electronic states, 2 runs (2 to 7 atoms): 7 to 11 s each on 8 vCPUs (AMD EPYC).", "HSE06-D3(BJ) single point of a molecule in our DFT code, with a search for lower electronic states (7 atoms): 12 s on one H200.", "ωB97M-V single point of a molecule in our DFT code, with a search for lower electronic states (7 atoms): 14 s on one H200.", "HSE06-D3(BJ) single point of a molecule in our DFT code, with a search for lower electronic states (2 atoms): 23 s on 8 vCPUs (AMD EPYC 9755).", "ωB97M-V single point of a molecule in our DFT code, with a search for lower electronic states (2 atoms): 57 s on 8 vCPUs (AMD EPYC 9755).", "rev-vdW-DF2 single points on 4 structures in our DFT code, with a search for lower electronic states (118 atoms): 205 s on 16 vCPUs (Intel Xeon 6975P-C).", "RPBE single points on 4 structures in our DFT code, with a search for lower electronic states (118 atoms): 488 s on 16 vCPUs (Intel Xeon).", "HSE06-D3(BJ) single points on 4 structures in our DFT code, with a search for lower electronic states (118 atoms): 61 s on one H100.", "ωB97M-V single points on 4 structures in our DFT code, with a search for lower electronic states (118 atoms): 98 s on one H100.", "r²SCAN+rVV10 force constants by finite differences in our DFT code, 5 runs (111 to 118 atoms): 355 to 1,019 s each on 16 vCPUs (AMD EPYC).", "r²SCAN+rVV10 force constants by finite differences in our DFT code, 2 runs (2 to 7 atoms): 41 to 131 s each on 8 vCPUs (AMD EPYC, AMD EPYC 9755)."]}